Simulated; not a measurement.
{"formula": "Ti6Sn5", "space_group": "P6_3/mmc", "property": "a calculation that gave no result", "of": {"calculation": "magnetocrystalline anisotropy", "settings": {"functional": "r2SCAN", "self-consistent": false}}, "method": {"name": "magnetocrystalline anisotropy, for the crystal as relaxed in r²SCAN", "program": "dft"}, "caution": "The crystal's structure or ground state is in some doubt; see the notes after the results.", "structure": {"cell": {"a": 9.265, "c": 5.7}, "sites": [["Ti", "6g", 0.5, 0, 0], ["Ti", "6h", 0.1561, 0.3122, 0.25], ["Sn", "2a", 0, 0, 0], ["Sn", "2c", "1/3", "2/3", 0.25], ["Sn", "6h", 0.7954, 0.5908, 0.25]], "relaxed_in": "r²SCAN", "starting_structure": "a measured one from the Crystallography Open Database"}, "ground_state": {"method": "r²SCAN", "program": "dft", "energy_above_hull_meV_per_atom": 0, "magnetic_order": "antiferromagnetic", "kind_of_order_is_decided_in_this_method": false}, "notes_on_the_results": {"notes": ["The anisotropy is not settled, since the spins' response to spin–orbit coupling could not be solved.", "The remaining notes are on the crystal's structure and ground state.", "Learned potentials relaxed some other structures of this formula and put them higher, and DFT didn't calculate them, so one may still be lower.", "The magnetic order is undecided, since the lowest states are too close to rank with confidence. DFT often gives a metal weak moments that the real one lacks, so this one's may not be real."]}, "run_times": {"this_calculation": ["r²SCAN single point with force-theorem magnetic anisotropy, stopped by an error (44 atoms, 48 k-points, spin-polarised): 19 min on 16 vCPUs (AMD EPYC)."]}}